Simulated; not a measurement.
{"formula": "Sr4SbSe2Cl", "space_group": "I4/mmm", "property": "spin–orbit splittings at the band edges", "method": {"name": "r²SCAN with spin–orbit coupling", "program": "dft", "known_error": "In our tests on 11 semiconductors with no atom heavier than tellurium, r²SCAN's split-off energies were typically 5% under the measured ones (in Carrier and Wei, arXiv:cond-mat/0403409), while its gaps are usually too narrow, and its spin splittings have had only one test against measurement (Sakano et al., arXiv:1205.3005)."}, "notes": ["The bands, and so the gap, were made self-consistent with spin–orbit coupling, with no atom moved.", "The crystal has an inversion, which with time reversal keeps every level twofold, so no band's spins are split.", "Coordinates of k are in the reciprocal axes of the conventional cell.", "The remaining notes are on the crystal's structure and ground state.", "The gap in r²SCAN+rVV10 is typically 20 to 30% too narrow, by our tests.", "With spin–orbit coupling a gap in r²SCAN+rVV10 is usually too narrow, so it needn't be nearer the real one than the gap without."], "structure": {"cell": {"a": 6.347, "c": 12.712}, "sites": [["Sr", "4c", 0, 0.5, 0], ["Sr", "4e", 0, 0, 0.2496], ["Sb", "2a", 0, 0, 0], ["Se", "4d", 0, 0.5, 0.25], ["Cl", "2b", 0, 0, 0.5]], "relaxed_in": "r²SCAN+rVV10", "starting_structure": "a calculated one from the Alexandria database"}, "values": {"r²SCAN_gap_without_the_coupling_eV": 1.36, "r²SCAN_gap_with_the_coupling_eV": 1.22, "valence_top_at": "zone-boundary point k = (0, 0, 1)", "conduction_bottom_at": "Γ", "valence_spin_splitting_meV": 0, "valence_spin_splitting_coefficient_α_eV_Å": 0, "conduction_spin_splitting_meV": 0, "conduction_spin_splitting_coefficient_α_eV_Å": 0}, "ground_state": {"method": "r²SCAN+rVV10", "program": "dft", "energy_above_hull_meV_per_atom": 52, "magnetic_order": "none"}, "notes_on_the_results": {"notes": ["Without the coupling, the valence edge at the zone-boundary point k = (0, 0, 1) has three levels within 726 meV. With it, the second pair of levels there lies 224 meV lower than the first, and the third 933 meV lower. The closest fit to one threefold level has a split-off energy of 431 meV. That doesn't count as a value, since levels so far apart may be unrelated, and fit by chance.", "Without the coupling, the conduction edge isn't a threefold level that lies clear of the other bands, so it gets no split-off energy."]}, "run_times": {"this_property": ["r²SCAN single point, 2 runs (8 atoms): 10 s (147 k-points) and 11 s (36 k-points) on 4 vCPUs (Intel Xeon).", "r²SCAN single point with band energies, 2 runs (8 atoms, 36 k-points): 10 s (bands at 6 k-points) and 15 s (bands at 40 k-points) on 4 vCPUs (Intel Xeon).", "r²SCAN+SOC single point with band energies (8 atoms, 36 k-points, with a search for the band edges over many further k-points): 18 s on 16 vCPUs (Intel Xeon).", "Together these used 7.9 vCPU-minutes."]}}